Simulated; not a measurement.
{"formula": "Pd7SnBi2P2", "space_group": "I4/mmm", "property": "band gap", "method": {"name": "HSE06, without phonons or spin–orbit coupling, but for the values that name the coupling", "program": "dft", "known_error": "In our tests HSE06 closed several narrow gaps, of up to 0.3 eV, and an optical one of 0.75 eV. A zero can also be false where the real crystal has a lower symmetry."}, "values": {"band_gap_eV": 0.0, "band_gap_with_spin_orbit_eV": 0.0}, "structure": {"cell": {"a": 3.942, "c": 29.552}, "sites": [["Pd", "2a", 0, 0, 0], ["Pd", "4e", 0, 0, 0.1925], ["Pd", "8g", 0, 0.5, 0.0714], ["Sn", "2b", 0, 0, 0.5], ["Bi", "4e", 0, 0, 0.2886], ["P", "4e", 0, 0, 0.1146]], "relaxed_in": "r²SCAN", "starting_structure": "a calculated one from the Alexandria database"}, "ground_state": {"method": "r²SCAN", "program": "dft", "energy_above_hull_meV_per_atom": 49, "band_gap_eV": 0.0, "band_gap_with_spin_orbit_eV": 0.0, "magnetic_order": "none"}, "notes_on_the_results": {"notes": ["When HSE06 is made self-consistent with spin–orbit coupling, there is still no gap."]}, "run_times": {"this_property": ["HSE06 single point with band energies (12 atoms, 81 k-points, bands at 8 k-points): 76 s on 16 vCPUs (Intel Xeon).", "r²SCAN+SOC single point with band energies (12 atoms, 144 k-points, with a search for the band edges over many further k-points): 69 s on 16 vCPUs (Intel Xeon).", "HSE06+SOC single point with band energies (12 atoms, 81 k-points, bands at 4 k-points): 6.4 min on 32 vCPUs (Intel Xeon).", "Together these used 4.0 vCPU-hours."]}}